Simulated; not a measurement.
{"formula": "C8H9FN6O", "space_group": "P-1", "property": "relaxed structure and formation energy", "method": {"name": "r²SCAN+rVV10", "program": "dft", "known_error": "On molecular and organic crystals with hydrogen in our tests, none with a Hubbard U, it put 14 formation energies 0.1 eV per atom below their measured enthalpies, and made volumes 5% too small, on average. Its competing phases and elements may have used any of our builds. Put on one zero, their energies agreed within 0.13 meV per atom in nine of ten, but about one magnetic run in fifty ended in another state."}, "notes": ["The hull is built from a list of measured and predicted phases of these elements, in the same method. Most of those were relaxed by a learned potential and then loosely by DFT, which in a few left the potential's cell as it was.", "The formation energy leaves out zero-point energy, which matters with so much hydrogen, and in our tests those of compounds rich in N–H bonds lay 0.06 to 0.19 eV per atom below their measured enthalpies.", "The cohesive energy is relative to free atoms, and not to free molecules.", "An organic compound can lie far above the hull and still keep, since its bonds change only over high barriers.", "The groups are judged by their atoms' distances, and leave out bonds to metals.", "A label such as C1 counts that element's sites, in the structure's order.", "The formation energy is relative to graphite, H₂ molecules, O₂ molecules, N₂ molecules and F₂ molecules.", "Our list of phases has no other structure of this formula, so none was compared.", "In a crystal of molecules, the gap in r²SCAN+rVV10 was typically 35 to 45% narrower than by G₀W₀ in our tests."], "caution": "Some of these results are doubtful; see the notes after them.", "values": {"formation_energy_eV_per_atom": -0.258, "energy_above_hull_meV_per_atom": 184, "cohesive_energy_eV_per_atom": 4.87, "band_gap_eV": 3.16, "gap_is_direct": false, "least_direct_gap_eV": 3.3, "density_g_per_cm3": 1.66, "volume_Å3_per_atom": 8.95, "magnetic_order": "none", "covalent_groups_of_non_metals_per_formula_unit": {"C4H4FN3O": 1, "C4H5N3": 1}, "dimensions_of_bonding": 0, "is_polar": false, "nearest_neighbours_Å": {"H–N": 1.02, "C–H": 1.08, "C–O": 1.25, "C–N": 1.33, "C–F": 1.35}, "neighbours": {"C1": "1 F at 1.35 Å and 2 C at 1.35 and 1.42 Å", "C2": "3 N (1 at 1.34 and 2 at 1.35 Å)", "C3, C5 and C6": "1 H at 1.08 to 1.09 Å, 1 C at 1.35 to 1.39 Å and 1 N at 1.33 to 1.35 Å (C–C–N 119 to 124°)", "C4": "2 N at 1.33 and 1.34 Å and 1 C at 1.42 Å", "C7": "1 O at 1.25 Å and 2 N at 1.35 and 1.38 Å", "C8": "1 H at 1.08 Å and 2 C at 1.38 and 1.39 Å (C–C–C 116°)", "H1": "1 N at 1.05 Å, facing 1 N at 1.72 Å (N–H···N 173°)", "H2": "1 N at 1.02 Å, facing 1 N at 2.05 Å (N–H···N 169°)", "H3, H4, H7 and H9": "1 C at 1.08 to 1.09 Å", "H5": "1 N at 1.02 Å, facing 1 O at 2.01 Å (N–H···O 173°)", "H6": "1 N at 1.02 Å, facing 1 O at 1.95 Å (N–H···O 153°)", "H8": "1 N at 1.03 Å, facing 1 N at 1.92 Å (N–H···N 175°)", "O": "1 C at 1.25 Å", "N1, N2 and N6": "2 C at 1.33 to 1.35 Å (116 to 121° apart)", "N3": "1 H at 1.05 Å and 2 C at 1.35 and 1.38 Å (C–N–C 122°)", "N4 and N5": "2 H at 1.02 to 1.03 Å (118 to 120° apart) and 1 C at 1.33 to 1.34 Å", "F": "1 C at 1.35 Å"}, "lowest_mixture_of_other_formulas": [{"formula": "C", "share_of_atoms": 0.26}, {"formula": "NH4F", "space_group": "P-43m", "share_of_atoms": 0.24, "formation_energy_eV_per_atom": -0.962, "structure_is_from": "our own calculations"}, {"formula": "NH4CH2O2N", "space_group": "Ibam", "share_of_atoms": 0.22, "formation_energy_eV_per_atom": -0.731, "structure_is_from": "the Materials Project"}, {"formula": "C3H6N6", "space_group": "P2_1/c", "share_of_atoms": 0.2, "formation_energy_eV_per_atom": -0.23}, {"formula": "N2", "space_group": "P4_2/mnm", "share_of_atoms": 0.08, "formation_energy_eV_per_atom": -0.047, "structure_is_from": "the Materials Project"}], "energy_above_that_mixture_meV_per_atom": 184}, "structure": {"cell": {"a": 6.359, "b": 7.028, "c": 11.344, "alpha": 112.03, "beta": 103.77, "gamma": 94.97}, "sites": [["C", "2i", 0.0392, 0.2837, 0.1968], ["C", "2i", 0.0357, 0.7905, 0.3062], ["C", "2i", 0.0996, 0.3115, 0.3252], ["C", "2i", 0.182, 0.8101, 0.8835], ["C", "2i", 0.2569, 0.28, 0.8749], ["C", "2i", 0.3075, 0.3339, 0.6908], ["C", "2i", 0.2757, 0.8131, 0.6967], ["C", "2i", 0.4017, 0.3399, 0.8155], ["H", "2i", 0.0096, 0.7292, 0.5253], ["H", "2i", 0.1282, 0.8322, 0.0599], ["H", "2i", 0.269, 0.3679, 0.3879], ["H", "2i", 0.318, 0.2803, 0.9726], ["H", "2i", 0.3062, 0.8686, 0.465], ["H", "2i", 0.3504, 0.9354, 0.337], ["H", "2i", 0.4078, 0.3811, 0.6373], ["H", "2i", 0.3903, 0.9555, 0.0715], ["H", "2i", 0.4226, 0.6145, 0.137], ["O", "2i", 0.4122, 0.8459, 0.6398], ["N", "2i", 0.0395, 0.2179, 0.8178], ["N", "2i", 0.0924, 0.2691, 0.6292], ["N", "2i", 0.0566, 0.7365, 0.6225], ["N", "2i", 0.2394, 0.8603, 0.0136], ["N", "2i", 0.2515, 0.8604, 0.3709], ["N", "2i", 0.3334, 0.8517, 0.8274], ["F", "2i", 0.1879, 0.3336, 0.141]], "relaxed_in": "r²SCAN+rVV10", "before_relaxation": {"source": "a measured one from the Crystallography Open Database", "space_group": "P-1", "cell": {"a": 6.241, "b": 7.234, "c": 11.546, "alpha": 105.37, "beta": 101.94, "gamma": 91.7}, "sites": [["C", "2i", 0.0152, 0.2577, 0.162], ["C", "2i", 0.0522, 0.7809, 0.3289], ["C", "2i", 0.0777, 0.2797, 0.2839], ["C", "2i", 0.1961, 0.8299, 0.9056], ["C", "2i", 0.2258, 0.318, 0.8438], ["C", "2i", 0.2738, 0.3554, 0.6548], ["C", "2i", 0.2823, 0.85, 0.7204], ["C", "2i", 0.3628, 0.3799, 0.7789], ["H", "2i", 0.037, 0.748, 0.577], ["H", "2i", 0.161, 0.82, 0.068], ["H", "2i", 0.2223, 0.3312, 0.3281], ["H", "2i", 0.2813, 0.3325, 0.9291], ["H", "2i", 0.304, 0.891, 0.4667], ["H", "2i", 0.334, 0.912, 0.345], ["H", "2i", 0.3626, 0.3958, 0.6069], ["H", "2i", 0.379, 0.928, 0.064], ["H", "2i", 0.4915, 0.5642, 0.183], ["O", "2i", 0.4153, 0.8898, 0.6602], ["N", "2i", 0.0185, 0.2383, 0.7932], ["N", "2i", 0.0689, 0.2775, 0.5994], ["N", "2i", 0.0718, 0.7739, 0.6578], ["N", "2i", 0.2527, 0.8599, 0.0271], ["N", "2i", 0.2574, 0.8574, 0.3848], ["N", "2i", 0.34, 0.8832, 0.8456], ["F", "2i", 0.1568, 0.3128, 0.0995]]}}, "measured": ["Measured at 173 K: a = 6.241 Å, b = 7.234 Å, c = 11.546 Å, α = 105.37°, β = 101.94° and γ = 91.70° (Tutughamiarso et al., Acta Crystallographica B, 2012; COD 2105156). The relaxed volume is 8.6% smaller. In the measured cell, the relaxed fractional coordinates put the farthest atom 0.79 Å from its measured place."], "notes_on_the_results": {"notes": ["DFT reaches this structure both by itself and after a learned potential has taken the relaxation's first steps. No distortion of lower symmetry was looked for, except any that an order of spins or orbitals brings, so the crystal may be unstable against one.", "The crystal's relaxation moved far from the starting structure.", "Its volume ends 9% smaller than in the measured structure from which it began. The calculation leaves out thermal and zero-point expansion.", "The strongest bonds, judged by their lengths, form separate C₄H₄ON₃F and C₄H₅N₃ groups, and the shortest contact between those is H–N at 1.72 Å. Between atoms other than H it is N–N at 2.77 Å.", "The NH₄F in the mixture lies 11 meV per atom below a measured form, which is in space group P6_3mc (COD 2107259).", "No moments survive from a start with parallel spins.", "The band gap is indirect, from the zone-boundary point k = (0, 0.5, 0) to Γ. The least direct gap lies at a point near k = (0, 0.15, 0.08). Here k is in the reciprocal axes of the conventional cell."]}, "run_times": {"relaxation_and_ground_state": ["The learned potential PET-MAD, first guess at the structure, which DFT may not use (50 atoms): 31 s on 4 vCPUs (AMD EPYC).", "r²SCAN+rVV10 single point, 2 runs (50 atoms, spin-polarised): 9 s (18 k-points) and 10 s (24 k-points) on 16 vCPUs (AMD EPYC).", "r²SCAN+rVV10 relaxation, 6 runs (50 atoms): from 8 s (24 k-points, 2 steps) to 39 s (18 k-points, 22 steps) on 16 vCPUs (AMD EPYC), summing to 2.2 min.", "r²SCAN+rVV10 single point with band energies, 3 runs (50 atoms, 24 k-points): from 10 s (bands at 44 k-points) to 19 s (bands at 108 k-points) on 16 vCPUs, summing to 46 s.", "Together these used 54 vCPU-minutes."]}}